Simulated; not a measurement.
{"formula": "K4Y3PuSe8", "space_group": "R-3m", "property": "band gap", "method": {"name": "HSE06, without phonons or spin–orbit coupling", "program": "dft", "known_error": "We have no test on such magnets, and in our tests on four magnetic dioxides of actinides HSE06 missed the measured gap by 0.3 eV on average."}, "notes": ["Whether the gap is direct is left open, since the calculated cell is nearly 4 copies of a smaller one, whose bands it folds together.", "Spin–orbit coupling, which is left out, splits a partly filled f shell, and may change this gap markedly.", "The remaining notes are on the crystal's structure and ground state.", "A partly filled 5f shell has several states in r²SCAN, and a calculation can end in one that is up to 0.1 eV per atom above the lowest, with another gap and another ranking of the magnetic orders.", "r²SCAN puts the filled 5f levels of plutonium too high and the empty ones too low, so the real gap may be much wider than r²SCAN's.", "r²SCAN+rVV10 can choose the wrong magnetic order, or give one to a crystal that really has none."], "caution": "The crystal's structure or ground state is in some doubt; see the notes after the results.", "structure": {"cell": {"a": 8.417, "c": 22.627}, "sites": [["K", "3a", 0, 0, 0], ["K", "9e", 0.5, 0, 0], ["Y", "9d", 0.5, 0, 0.5], ["Pu", "3b", 0, 0, 0.5], ["Se", "6c", 0, 0, 0.236], ["Se", "18h", 0.1642, 0.8358, 0.0971]], "relaxed_in": "r²SCAN+rVV10", "starting_structure": "a calculated one from the Alexandria database"}, "values": {"band_gap_eV": 2.25, "gap_type": null, "least_direct_gap_eV": null, "band_gap_with_spin_orbit_eV": null}, "ground_state": {"method": "r²SCAN+rVV10", "program": "dft", "energy_above_hull_meV_per_atom": 1, "band_gap_eV": 0.96, "band_gap_with_spin_orbit_eV": 0.82, "magnetic_order": "ferromagnetic", "kind_of_order_is_decided_in_this_method": false}, "notes_on_the_results": {"notes": ["HSE06 with spin–orbit coupling isn't set up here for magnets. The change that the coupling makes in r²SCAN+rVV10 would leave a gap of 2.11 eV, but what it does to this partly filled shell there needn't hold in HSE06.", "The remaining notes are on the crystal's structure and ground state.", "The ground state's moments on plutonium are the spins alone, without the orbital moments that spin–orbit coupling brings. The real moments on plutonium, and their order, may be quite different, or they may vanish.", "The magnetic order is undecided, since the lowest states are too close to rank with confidence."]}, "run_times": {"this_property": ["HSE06 single point with band energies, 2 runs (16 atoms, 16 k-points, spin-polarised): 6.2 min (bands at 9 k-points) and 7.8 min (bands at 8 k-points) on 16 vCPUs (AMD EPYC).", "PBEsol+U single point, 2 runs (16 atoms, 9 k-points, spin-polarised): 31 to 74 s each on 4 vCPUs (Intel Xeon).", "PBEsol+U search for the lowest filling of the orbitals (16 atoms, 9 k-points, spin-polarised, light settings): 2.5 min on 4 vCPUs (Intel Xeon).", "Together these used 4.0 vCPU-hours."]}}